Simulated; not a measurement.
{"formula": "Sr4Pd5ZnP6", "space_group": "Immm", "property": "optical response and colour of a metal", "method": {"name": "r²SCAN", "program": "dft", "known_error": "In our tests on 21 metals, its reflectance near 633 nm missed the measured one by 4 percentage points in the median, but by 19 to 28 in copper, TiN and AuAl₂, and in an earlier test by 38 in VN."}, "notes": ["The spectrum is that of independent particles, without local fields or spin–orbit coupling. The free electrons' damping isn't calculated, but taken as 0.1 eV. The transitions between bands are smeared by 0.1 eV, and their lifetimes, which would smooth peaks and dips, are left out.", "A reflectance is a flat surface's at normal incidence, and the colour is that of its mirror reflection in daylight. They and ε are means over polarisations. The film is free-standing and has that mean ε, and the sunlight is AM1.5G. The sphere is far smaller than the wavelength, and a value for a range is a mean over photon energy.", "The lowest plasmon is taken as the first energy at which ε₁ rises through zero with an ε₂ under 2, or under 5 if that zero is sharp. The strongest peak of energy loss can lie far higher. Over 8 eV ε₁ often grazes zero, so the plasmon can be many eV wide, and another zero could have counted. Its energy hasn't been tested against measurement."], "values": {"unscreened_plasma_energy_of_free_electrons_eV": 2.96, "least_unscreened_plasma_energy_over_polarisations_eV": 2.3, "polarisation_of_plasmon_and_onset": "along a", "lowest_plasmon_eV": 14.88, "interband_onset_eV": null, "reflectance_percent": {"450 nm": 39, "550 nm": 38, "633 nm": 40, "650 nm": 40}, "permittivity_at_633_nm": {"ε1": 3.2, "ε2": 11}, "interband_ε2": {"0.5 eV": 30, "0.75 eV": 22, "1 eV": 18, "1.25 eV": 15, "1.5 eV": 13, "2 eV": 11, "3 eV": 8.5, "5 eV": 6.4}, "colour_CIELAB": {"L*": 68, "a*": 2, "b*": 0, "C*": 2}, "sunlight_absorbed_by_an_opaque_piece_percent": 56, "daylight_through_a_10_nm_film_percent": 40, "width_of_hyperbolic_range_eV": 0.0, "absorption_of_a_small_sphere_in_water_um2_per_um3": {"400 to 700 nm": 16, "700 to 1350 nm": 8.6}, "mean_interband_ε2_from_800_to_2500_nm": 19}, "structure": {"cell": {"a": 4.163, "b": 4.197, "c": 35.139}, "sites": [["Sr", "4i", 0, 0, 0.3215], ["Sr", "4j", 0.5, 0, 0.424], ["Pd", "2a", 0, 0, 0], ["Pd", "4j", 0.5, 0, 0.1116], ["Pd", "4j", 0.5, 0, 0.2495], ["Zn", "2c", 0.5, 0.5, 0], ["P", "4i", 0, 0, 0.1474], ["P", "4i", 0, 0, 0.2117], ["P", "4j", 0.5, 0, 0.0436]], "relaxed_in": "r²SCAN", "starting_structure": "a calculated one, made by putting other elements into a structure from the Materials Project or the Crystallography Open Database and relaxing it with the learned potential PET-OMat"}, "ground_state": {"method": "r²SCAN", "program": "dft", "energy_above_hull_meV_per_atom": 45, "magnetic_order": "none"}, "notes_on_the_results": {"notes": ["The free electrons' plasma energy is 2.96 eV (3.5 along a, 3.0 along b and 2.3 along c). The plasmon is given for light polarised along a, where the crystal conducts best. That polarisation's ε₁ first rises through zero at 1.18 eV, but with an ε₂ of 10 that is too damped to count as a plasmon. The lowest zero that is sharp, or has little loss, is the plasmon at 14.88 eV.", "For light polarised along a, the ε₂ of the transitions between bands is already over 1 at 0.3 eV, the lowest energy that is looked at, so no onset is given. A clear window, in which it stays under 1 just above the plasmon, is looked for only where the plasmon lies under 5 eV.", "At 633 nm, by axis, ε is 2.6 + 12i along a, 7.4 + 5.6i along b and −0.56 + 16i along c. Depending on the polarisation, it reflects 42% along a, 28% along b and 51% along c, a contrast of 22 points by the unrounded values.", "Between 0.5 and 5 eV, a small sphere of it in water absorbs with its most prominent peak at 1.09 eV, where its cross-section for each volume is 9.9 μm² per μm³ and ε is −0.47 + 5.2i for the polarisation that absorbs most. By 5 eV that cross-section has risen further, to 48. The sphere's plasmon needs ε₁ near −3.5 and a small ε₂.", "From 2.53 eV to 3.85 eV, ε₁ is negative for one polarisation and positive for another, and that is the widest of several such stretches. But to count as hyperbolic it has to be larger in size than ε₂ in both, and no such range is 0.05 eV wide. Within that stretch it comes nearest at 3.00 eV, where ε is 3.4 + 6.2i along a, 6.6 + 9.5i along b and −4.2 + 9.8i along c."]}, "run_times": {"this_property": ["r²SCAN single point with independent-particle optics (16 atoms, 256 k-points, 128-point k-mesh for the optics, 222 bands, k·p interpolation between the k-points): 78 s on 16 vCPUs (AMD EPYC)."]}}